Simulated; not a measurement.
{"formula": "BiN2F3", "space_group": "P2_1/m", "property": "electric field gradients and quadrupole couplings", "method": {"name": "r²SCAN+rVV10", "program": "dft", "known_error": "In our tests on 74 crystals, 83 quadrupole couplings of various elements lay typically 10% from the measured ones, and within 25% four times in five, though small ones can be far off."}, "notes": ["The gradients are for atoms at rest. Vzz is the tensor's principal value of largest size. A coupling is the size of eQVzz/h, for the isotope's tabulated quadrupole moment Q (Stone, IAEA, INDC(NDS)-0833, 2021, and for Bi arXiv:2503.19488). A site's number counts its element's sites in the structure's order. The gradients are calculated with harder PAW data than usual, which can change the gradients at elements other than Bi by about a tenth.", "Spin–orbit coupling is left out, which can move the gradients at and beside Bi. In our tests it moved some heavy elements' by next to nothing, and Bi's in Bi₂Se₃ by over half.", "The remaining notes are on the crystal's structure and ground state.", "Without spin–orbit coupling, the gap in r²SCAN+rVV10 of a compound of Pb, Bi or Po can be far wider than the real one, as it is in PbTe and Bi₂Te₃.", "With spin–orbit coupling a gap in r²SCAN+rVV10 is usually too narrow, so it needn't be nearer the real one than the gap without."], "caution": "The crystal's structure or ground state is in some doubt; see the notes after the results.", "values": {"sites": {"Bi": {"Vzz_1e21_V_per_m2": -36.3, "asymmetry": 0.37, "Vzz_axis": "at 45° to its shortest bond (to F)", "isotope": "209Bi", "quadrupole_coupling_size_MHz": 370, "highest_NQR_line_MHz": 61.0}, "N1": {"Vzz_1e21_V_per_m2": -11.3, "asymmetry": 0.01, "isotope": "14N", "quadrupole_coupling_size_MHz": 5.6, "highest_NQR_line_MHz": 4.21}, "N2": {"Vzz_1e21_V_per_m2": -11.5, "asymmetry": 0.0, "isotope": "14N", "quadrupole_coupling_size_MHz": 5.71, "highest_NQR_line_MHz": 4.29}, "F1": {"Vzz_1e21_V_per_m2": 10.8, "asymmetry": 0.04}, "F2": {"Vzz_1e21_V_per_m2": 8.85, "asymmetry": 0.35}}}, "structure": {"cell": {"a": 4.421, "b": 7.145, "c": 6.659, "beta": 86.03}, "sites": [["Bi", "2e", -0.0869, 0.25, 0.0629], ["N", "2e", 0.257, 0.25, 0.4631], ["N", "2e", 0.4801, 0.25, 0.5246], ["F", "2e", 0.399, 0.25, -0.0042], ["F", "4f", -0.0654, 0.0556, 0.8206]], "relaxed_in": "r²SCAN+rVV10", "starting_structure": "a calculated one from the Alexandria database"}, "ground_state": {"method": "r²SCAN+rVV10", "program": "dft", "energy_above_hull_meV_per_atom": 102, "magnetic_order": "none"}, "notes_on_the_results": {"notes": ["By Löwdin's projections, Bi's p orbital along the axis of Vzz holds 0.50 electrons, and the two across it 0.41 each on average. These counts move charge from anions to cations, so they compare only between sites with like neighbours, and to about 0.03 electron. In our tests an imbalance of under 0.2 electron followed the gradient poorly.", "The remaining notes are on the crystal's structure and ground state.", "The crystal's relaxation moved far from the starting structure."]}, "run_times": {"this_property": ["r²SCAN+rVV10 single point with electric field gradients (12 atoms, 200 k-points, 800 eV cutoff): 16 s on 16 vCPUs (AMD EPYC).", "r²SCAN+rVV10 single point (12 atoms, 200 k-points): 9 s on 16 vCPUs (AMD EPYC).", "Together these used 6.7 vCPU-minutes."]}}